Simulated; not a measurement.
{"defect": "a dangling bond on Si, backed by three Si", "passivant": "OH", "place": "1.0 Å into the Si from interface 2, Si(001) under Si₂N₂O", "stack": "Si₂N₂O on Si(001)", "series": ["one dangling bond's passivants (at H120, a dangling bond on Si, backed by three Si) in a stack of Si₂N₂O on Si(001), by the passivant", "OH on the dangling bonds in a stack of Si₂N₂O on Si(001)"], "model": "The clean cell has 244 atoms and is 11.5 × 11.5 Å in the plane. It repeats 18 Å of Si and 10 Å of amorphous Si₂N₂O, with no vacuum. In the plane the Si has r²SCAN's lattice constant (a = 5.444 Å). The film is one small, fully bonded network of about 2.9 g/cm³, which stands in for the glass. The channel's atoms with one, two and three bonds to O or N number 2, 6 and 1 at interface 1, and 2, 6 and 1 at interface 2. The cell is one of 48 networks that were annealed by switching bonds under a model of springs, with eight H atoms on chosen sorts of site. The learned potential PET-MAD relaxed the lowest, and r²SCAN chose among eight for a low energy, a clean gap, a small field in the channel and a usual density. The first choice broke bonds as it aged, and this is a later one. The cell was aged until 47 anneals and pushes with PET-MAD proposed nothing that r²SCAN put 0.01 eV lower. r²SCAN then relaxed its atoms and its period. A real interface has many local structures, and this is only one.", "method": "Plane-wave PAW DFT in our DFT code, with waves that fade out about a cutoff of 510 eV and end at 561, the one k-point (¼, ¼, ¼) and 0.01 eV of Gaussian smearing. The meta-GGA r²SCAN and the screened hybrid HSE06 each relaxed all the atoms, at a fixed lattice. The learned potential PET-MAD, which knows no charge, relaxed 12 starts of the bare defect and 48 with the passivant, and proposed their forms. Rough neutral single points, and then the relaxed states' orbitals, suggested which charges could be stable with the Fermi level between about -1.6 and 2.7 eV on HSE06's scale below. No charge past ±4 was tried, nor past ±2 in a cell that differs from the clean one only by an O atom or an added H. r²SCAN relaxed the likeliest forms, and any that were built by rule, with the charge +1, 0 or −1 when bare and 0 with the passivant. In each charge that the passivated one held, it also relaxed any new form among the lowest two that another learned potential found from those forms and 32 or more distortions. For the passivated defect that search had two rounds, whose starts and forms are counted together, repeats included. The second had more and other distortions, and handed up to twice as many forms to r²SCAN. HSE06 relaxed the lowest of them, and further starts. Each charge's lowest state was then solved again with a free spin and a search for lower electronic states. A charge counts only if it stays at the defect, and its periodic images are removed by this study's own solution of Komsa and Pasquarello's model for layered dielectrics. The single points are only of the charges that HSE06 holds. So small a cell can't show a shallow level. A layer's band edges are calculated apart, in the same functional on a k-mesh, and lined up by the potential at its inner atoms. They are the bulk material's, and lack a thin layer's confinement, though a monolayer's are those of the lone sheet. A crystal's have r²SCAN's shift from spin–orbit coupling, which nothing else has, and a glass's lie in the tails of its bands. No energy has vibrations or temperature.", "known_errors": "Against 10 measured activation energies of H₂'s reaction with dangling bonds and of the H's loss, with zero-point terms, HSE06 was 0.35 eV off on average (16% of their size). That missed our marks, but beat predicting no change between like cases. The others' mean misses were: HISS 0.36 eV (17%), r²SCAN 0.39 eV (18%). At the Si and Ge of a channel, its barriers counted from H₂ in the gas were on average 0.33 eV too low (21%), and its energies to free an H atom 0.48 eV too high (18%). Some of the measured barriers count from H₂ dissolved in the oxide, which could move that first error by 0.1 eV (6%) either way. Those are all in Si, SiGe, SiC or SiO₂, and no other material's, passivant's or step's energy was checked. r²SCAN's anharmonic X–H stretches were on average 2.6% from 12 measured ones, some of them on free surfaces. That failed our check, as it did no better between like cases than predicting no change. Against 10 measured levels of dangling bonds at Si and SiC under SiO₂, HSE06 was 0.58 eV off on average (28% of the gap). That failed our check, as it did no better between like cases than predicting no change. On Si its +1/0 levels were on average 0.31 eV too low (28%), and its 0/−1 levels 0.13 eV too high (12%). On SiC those of a C adatom over a second-layer C, which may not be the measured centre, were 2.01 eV too high (62%). Against 46 measured levels of main-group defects in bulk crystals, placed in the middle of such stacks' channels, HSE06 gave a value for 43, and was 0.13 eV off on average (7% of the gap). That missed our marks, but beat predicting no change between like cases. Against 24 measured levels of transition metals placed likewise, HSE06 was 0.18 eV off on average (13% of the gap). That passed our check. Against 9 measured levels in insulators, which are less surely assigned, HSE06 gave a value for 7, and was 0.54 eV off on average (8% of the insulator's calculated gap), mostly too low. That missed our marks, but beat predicting no change between like cases. Against 36 measured valence offsets at insulators, HSE06 was 0.73 eV off on average (36% of their size), mostly too low. That missed our marks, but beat predicting no change between like cases. HSE06's isotropic hyperfine couplings were a median of 22% from 9 measured ones. That missed our marks, but beat predicting no change between like cases. A 4×4 k-mesh moved r²SCAN's formation energies of seven defects by up to 0.03 eV (about 1%) in a stack on Si that is 12 Å wide, and a Si vacancy's by 0.18 eV (about 5%) in one of 11 Å. The search for forms had one round unless the method says two, and it can miss a lower one, above all in a glass. After one round, a harder search put some charge over 0.1 eV lower in r²SCAN in 18 of 70 random defects, by 0.55 eV on average (19% of those formation energies) and up to 1.3. After two, a third round did so in 8 of 50 others, by 0.47 eV on average (23% of those formation energies) and up to 1.0. A state with fewer than two unpaired electrons had our DFT code's light search for lower electronic states, and its standard one lowered none of 180 such states. In 139 defects, VASP's r²SCAN levels on the same structures differed by 0.02 eV on average (0.8% of the first layer's HSE06 gap). In 73 cases drawn at random, a wider search from another seed found a passivated form over 0.1 eV lower in r²SCAN for 21, by up to 3.44 eV (74% of its binding energy). In 69 cases, VASP's r²SCAN binding energy on the same structures differed by 0.03 eV on average (0.5%).", "notes": ["The stack was built round an H atom at this site, so a larger passivant may have less room than one that was there as the insulator grew.", "In each charge the search preferred forms in which the passivant stays as a cap on that atom. One with other bonds can be lower.", "Bare: At a level outside the gap of Si, one of the two charges would in time give its carrier to those bands. It stays at the defect here, since this thin cell's gap is wider or its own atoms hold it.", "With the passivant: No other charge was run, as no form had an orbital at the defect that could take one in that range. This cell can't show a shallow level.", "With the passivant: The defect may have further levels in its own layer's wider gap, since a charge whose orbital lies in the bands of Si can't be kept on it here.", "With the passivant: In charge 0 it lies 0.1 Å into the amorphous Si₂N₂O from interface 2, Si(001) under Si₂N₂O."], "conventions": "Edges, levels and orbitals count from each functional's own valence edge of Si, where that layer comes nearest to the bare defect. A built-in field makes that edge vary with depth, which moves any energy that changes the charge. A binding energy is what it takes to remove the passivant, and a reaction energy is negative where passivation gives energy off. An energy at an edge or at mid-gap has the Fermi level there in Si, and each defect in its lowest held charge. Atoms keep their numbers in the clean stack, added ones follow those, and z runs across the layers. Each near atom is at its periodic image nearest the defect, so a bond may cross the cell's edge. An IAO charge is an atom's charge in our DFT code's intrinsic atomic orbitals.", "band_edges_eV": {"HSE06": {"Si": {"valence": 0.0, "conduction": 1.13}, "amorphous Si₂N₂O": {"valence": -1.78, "conduction": 3.23}}, "HISS": {"Si": {"valence": 0.0, "conduction": 1.41}, "amorphous Si₂N₂O": {"valence": -2.08, "conduction": 3.8}}, "TASK": {"Si": {"valence": 0.0, "conduction": 1.0}, "amorphous Si₂N₂O": {"valence": -1.65, "conduction": 3.64}}, "r²SCAN": {"Si": {"valence": 0.0, "conduction": 0.76}, "amorphous Si₂N₂O": {"valence": -1.43, "conduction": 2.64}}, "G₀W₀ from HSE06, in the bulk crystal, on HSE06's scale, with no like correction to the defect's levels": {"known_error": "G₀W₀'s edges aren't shown to be better than the hybrids'. It has no vertex terms or vibrations, its gap of Si is 1.41 eV, or 26% over the 1.12 measured at room temperature, and a start from r²SCAN made seven crystals' gaps 6 to 15% narrower.", "Si": {"valence": -0.55, "conduction": 0.86}}}, "binding_energy_eV": {"against a free OH radical": {"with both in charge 0": {"HSE06": 4.22, "HISS": 4.33, "r²SCAN": 4.33}, "at the valence edge": {"HSE06": 4.22, "HISS": 4.25, "r²SCAN": 4.33}, "at mid-gap": {"HSE06": 4.22, "HISS": 4.33, "r²SCAN": 4.33}, "at the conduction edge": {"HSE06": 4.03, "HISS": 4.19, "r²SCAN": 4.24}}}, "reaction_energy_at_mid-gap_eV": {"exchanging atoms with O₂ molecules and H₂ molecules": {"HSE06": -3.83, "HISS": -4.1, "r²SCAN": -3.88}, "from H₂O, giving off 1/2 H₂": {"HSE06": -1.22, "HISS": -1.34, "r²SCAN": -1.39}}, "effect on the gap of Si": {"bare, it has a deep level in the gap; with the passivant, it is neutral across the gap": ["HSE06", "HISS", "r²SCAN"]}, "lowest_held_charges_as_the_Fermi_level_rises_through_that_gap": {"bare": {"HSE06": ["0", "−1"], "HISS": ["+1", "0", "−1"], "TASK": ["0", "−1"], "r²SCAN": ["0", "−1"]}, "passivated": {"HSE06": ["0"], "HISS": ["0"], "r²SCAN": ["0"]}}, "charge_transition_levels_eV": {"bare": {"+1/0": {"HSE06": -0.02, "HISS": 0.08, "TASK": -0.29, "r²SCAN": -0.28}, "0/−1": {"HSE06": 0.93, "HISS": 1.26, "TASK": 0.8, "r²SCAN": 0.67}}, "passivated": "No deep level was found."}, "agreement_of_the_functionals": {"spread_of_the_binding_energy_at_mid-gap": "0.11 eV, or 3% of HSE06's binding energy", "all_give_the_reaction_with_the_elements_one_sign": true, "all_give_one_effect_on_the_gap": true}, "bare_at_mid-gap_in_HSE06": [{"charge": "0", "net_spin_moment_mu_B": 1, "atoms": [{"atom": "Si8", "bonds_angstrom": {"Si16": 2.355, "Si17": 2.363, "Si2": 2.436}, "bond_angles_degrees": [107.9, 110.2, 112.4], "iao_charge": -0.03, "iao_charge_in_the_clean_stack": 0.11}], "largest_move_of_a_host_atom_angstrom": {"within 5 Å": 0.08, "beyond": 0.05}, "hirshfeld_spins": {"Si8": 0.55}, "hyperfine_couplings_MHz": [{"atom": "Si8", "isotope": "Si-29", "isotropic": -271.8, "principal_values": [-410.7, -203.6, -201.2]}, {"atom": "Si19", "isotope": "Si-29", "isotropic": -35.5, "principal_values": [-40.5, -33.5, -32.4]}, {"atom": "Si20", "isotope": "Si-29", "isotropic": -30.1, "principal_values": [-33.5, -29.1, -27.8]}, {"atom": "Si2", "isotope": "Si-29", "isotropic": -13.2, "principal_values": [-22.9, -9.0, -7.7]}], "localised_orbitals": [{"eV": -0.29, "spin": "up", "filling": 1.0, "share_on_the_near_atoms": 0.41, "largest_shares": {"Si8": 0.21}}, {"eV": 1.2, "spin": "down", "filling": 0.0, "share_on_the_near_atoms": 0.63, "largest_shares": {"Si8": 0.32, "Si2": 0.05}}], "included_correction_for_periodic_images_eV": 0.0}], "passivated_in_HSE06": [{"charge": "0", "net_spin_moment_mu_B": 0, "atoms": [{"atom": "O245", "bonds_angstrom": {"H246": 0.975, "Si8": 1.644}, "bond_angles_degrees": [112.5], "iao_charge": -0.83}, {"atom": "H246", "bonds_angstrom": {"O245": 0.975}, "iao_charge": 0.38}, {"atom": "Si8", "bonds_angstrom": {"O245": 1.644, "Si16": 2.37, "Si17": 2.377, "Si2": 2.437}, "bond_angles_degrees": [99.1, 107.7, 109.8, 111.7, 112.1, 116.4], "iao_charge": 0.56, "iao_charge_in_the_clean_stack": 0.11}], "new_bonds_angstrom": {"Si8–O245": 1.64, "O245–H246": 0.97}, "largest_move_of_a_host_atom_angstrom": {"within 5 Å": 0.14, "beyond": 0.05}, "included_correction_for_periodic_images_eV": 0.0, "near_atoms_angstrom": {"O245": [-0.21, -0.22, -0.42], "H246": [0.08, 0.65, -0.75], "Si8": [0.12, -0.43, 1.18], "O242": [0.03, 2.03, -1.71], "Si2": [2.56, -0.49, 1.06], "Si16": [-0.64, 1.45, 2.4], "O244": [-1.54, -1.88, -1.74], "Si208": [-2.64, -0.75, -1.37], "O226": [-2.3, 0.73, -1.93], "O240": [-3.06, -0.73, 0.18], "N144": [3.17, -0.8, -0.55], "Si17": [-0.78, -2.38, 2.2], "Si181": [-1.18, 1.58, -2.73], "N154": [0.92, 3.51, 0.26], "Si9": [-0.7, 3.4, 1.09], "Si192": [2.69, -1.49, -2.08], "N160": [2.06, -0.26, -3.11], "Si214": [0.62, 3.57, -1.42], "N150": [-0.62, 0.67, -4.07], "Si19": [1.25, 1.52, 3.74], "Si20": [1.08, -2.46, 3.71]}}], "hydrogen's_vibrations_in_r²SCAN": {"charge": "0", "stretches_with_only_that_bond's_atoms_moving_per_cm": [{"bond": "O245–H246", "length_angstrom": 0.979, "with_H": {"harmonic": 3413, "anharmonic_fundamental": 3121}, "with_D": {"harmonic": 2484, "anharmonic_fundamental": 2331}}]}, "higher_forms_with_the_passivant": {"charge 0": {"r²SCAN": [{"eV_higher": 0.17, "net_spin_moment_mu_B": 0, "new_bonds_angstrom": {"Si8–O245": 1.65, "O245–H246": 0.97}}, {"eV_higher": 0.75, "net_spin_moment_mu_B": 0, "new_bonds_angstrom": {"Si8–O245": 1.82, "Si192–O245": 1.82, "O245–H246": 1.02}, "broken_bonds_angstrom": {"N162–Si192": 2.99}}]}}, "run_times": ["r²SCAN relaxation in our DFT code, 10 runs (243 to 244 atoms): 43 to 359 s each on 16 vCPUs (AMD EPYC, Intel Xeon).", "search of the defect's forms with the learned potential PET-MAD, 3 runs (243 to 245 atoms): 284 to 587 s each on 16 vCPUs (AMD EPYC, Intel Xeon).", "r²SCAN single point with a search for lower states in our DFT code, 4 runs (243 to 244 atoms): 87 to 348 s each on 16 vCPUs (AMD EPYC, Intel Xeon).", "r²SCAN rough single points on the proposed forms in our DFT code, 5 runs (243 to 245 atoms): 28 to 66 s each on 16 vCPUs (AMD EPYC).", "HSE06 relaxation in our DFT code (244 atoms): 251 s on 16 vCPUs (AMD EPYC).", "HSE06 single point with a search for lower states in our DFT code, 2 runs (243 to 244 atoms): 364 to 626 s each on 32 vCPUs (AMD EPYC).", "HSE06 relaxation in our DFT code, 3 runs (243 atoms): 19 to 23 s each on one H200.", "HSE06 single point with a search for lower states in our DFT code, 2 runs (243 atoms): 28 to 32 s each on one H200.", "HISS single point with a search for lower states in our DFT code, 3 runs (243 atoms): 45 to 62 s each on one H200.", "HISS single point with a search for lower states in our DFT code (244 atoms): 365 s on 32 vCPUs (AMD EPYC).", "TASK single point with a search for lower states in our DFT code, 4 runs (243 to 244 atoms): 93 to 336 s each on 16 vCPUs (AMD EPYC, Intel Xeon).", "r²SCAN relaxation in our DFT code, 6 runs (245 atoms): 10 to 20 s each on one H100.", "relaxations with a learned potential, and not DFT, 2 runs (245 atoms): 4 to 5 s each on one shared H100.", "r²SCAN single point with a search for lower states in our DFT code (245 atoms): 15 s on one H100.", "HSE06 relaxation in our DFT code (245 atoms): 18 s on one H100.", "HSE06 single point with a search for lower states in our DFT code (245 atoms): 36 s on one H100.", "HISS single point with a search for lower states in our DFT code (245 atoms): 62 s on one H100.", "r²SCAN displacements of hydrogen in our DFT code (245 atoms): 201 s on 16 vCPUs (AMD EPYC)."]}